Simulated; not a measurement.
{"formula": "Ca2Ni2Ga", "space_group": "C2/c", "property": "Bader charges", "method": {"name": "r²SCAN, with Bader's analysis of the density", "program": "our DFT code", "known_error": "In our tests on over 100 crystals, our DFT code's and VASP's mean charges of an element differed by 0.01 e in the median, and by about 0.3 e at most, in perchlorates, where our DFT code's match a calculation with all the electrons."}, "notes": ["A Bader charge is not an oxidation state: in a salt it's usually smaller, and in an alloy it also counts how the atoms share the space.", "Our own script averages the atoms' charges, and gives any maximum of the density on a bond between two like atoms of a non-metal or metalloid to those atoms.", "Electrons between the atoms, as in an electride, count as an atom's unless the density has a maximum there."], "values": {"mean_charges_e": {"Ca": 1.29, "Ni": -0.98, "Ga": -0.63}, "mean_basin_volumes_Å3": {"Ca": 14.3, "Ni": 21.5, "Ga": 23.6}}, "structure": {"cell": {"a": 9.274, "b": 5.584, "c": 7.517, "beta": 101.97}, "sites": [["Ca", "8f", 0.1496, 0.132, 0.1485], ["Ni", "8f", 0.1307, 0.3648, 0.5031], ["Ga", "4e", 0, 0.6146, 0.25]], "relaxed_in": "r²SCAN", "starting_structure": "a calculated one from the Alexandria database"}, "ground_state": {"method": "r²SCAN", "program": "our DFT code", "energy_above_hull_meV_per_atom": 0, "magnetic_order": "none"}, "run_times": {"this_property": ["Our DFT code, r²SCAN single point with Bader charges (10 atoms, 486 k-points): 19 s on 16 vCPUs (Intel Xeon)."]}}